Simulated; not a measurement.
{"formula": "DyNi4Au", "space_group": "F-43m", "property": "optical response and colour of a metal", "method": {"name": "r²SCAN", "program": "our DFT code", "known_error": "In our tests on 21 metals, its reflectance near 633 nm missed the measured one by 4 percentage points in the median, but by 19 to 28 in copper, TiN and AuAl₂, and in an earlier test by 38 in VN."}, "notes": ["The spectrum is that of independent particles, without local fields or spin–orbit coupling. The free electrons' damping isn't calculated, but taken as 0.1 eV. The transitions between bands are smeared by 0.1 eV, and their lifetimes, which would smooth peaks and dips, are left out.", "A reflectance is a flat surface's at normal incidence, and the colour is that of its mirror reflection in daylight. They and ε are means over polarisations. The film is free-standing and has that mean ε, and the sunlight is AM1.5G. The sphere is far smaller than the wavelength, and a value for a range is a mean over photon energy.", "These are the figures of the magnetic order that is given, and can change much with that order. The plasma energy and colour can be far off if the moments are false. The 4f electrons of Dy are held in the core, so every transition from or to them is missing.", "The lowest plasmon is taken as the first energy at which ε₁ rises through zero with an ε₂ under 2, or under 5 if that zero is sharp. The strongest peak of energy loss can lie far higher. Over 8 eV ε₁ often grazes zero, so the plasmon can be many eV wide, and another zero could have counted. Its energy hasn't been tested against measurement.", "The remaining notes are on the crystal's structure and ground state.", "Dy is calculated as trivalent, with its 4f electrons held in the core, so their moment and levels are left out. Its PAW file is pslibrary's, regenerated with an added f projector that was set by agreement with VASP.", "The ground state's values with spin–orbit coupling are our DFT code's without it, plus the changes that VASP finds in r²SCAN, since our DFT code can't add it with our PAW files that hold 4f electrons in the core."], "caution": "The crystal's structure or ground state is in some doubt; see the notes after the results.", "values": {"unscreened_plasma_energy_of_free_electrons_eV": 3.25, "lowest_plasmon_eV": 10.56, "interband_onset_eV": null, "reflectance_percent": {"450 nm": 57, "550 nm": 65, "633 nm": 66, "650 nm": 65}, "permittivity_at_633_nm": {"ε1": -10, "ε2": 26}, "interband_ε2": {"0.5 eV": 63, "0.75 eV": 47, "1 eV": 51, "1.25 eV": 41, "1.5 eV": 39, "2 eV": 24, "3 eV": 8.3, "5 eV": 6.2}, "plasmonic_quality_−ε1/ε2_at_633_nm": 0.39, "colour_CIELAB": {"L*": 84, "a*": -2, "b*": 7, "C*": 7}, "sunlight_absorbed_by_an_opaque_piece_percent": 37, "daylight_through_a_10_nm_film_percent": 22, "absorption_of_a_small_sphere_in_water_um2_per_um3": {"400 to 700 nm": 20, "700 to 1350 nm": 3.6}, "mean_interband_ε2_from_800_to_2500_nm": 47}, "structure": {"cell": {"a": 6.908}, "sites": [["Dy", "4a", 0, 0, 0], ["Ni", "16e", 0.6241, 0.6241, 0.6241], ["Au", "4c", 0.25, 0.25, 0.25]], "relaxed_in": "r²SCAN", "starting_structure": "a calculated one from the Materials Project"}, "ground_state": {"method": "r²SCAN", "program": "our DFT code", "energy_above_hull_meV_per_atom": 22, "magnetic_order_without_4f_moments": "ferromagnetic"}, "notes_on_the_results": {"notes": ["The mean ε₁ first rises through zero at 0.64 eV, but with an ε₂ of 52 that is too damped to count as a plasmon. The lowest zero that is sharp, or has little loss, is the plasmon at 10.56 eV.", "Up to 8 eV, the mean ε₂ of the transitions between bands has a local peak of 8.6 at 5.8 eV. It is already over 1 at 0.3 eV, the lowest energy that is looked at, so no onset is given. A clear window, in which it stays under 1 just above the plasmon, is looked for only where the plasmon lies under 5 eV.", "The absorption of a small sphere of it in water has no strong, clear peak between 0.5 and 5 eV, but rises to 68 μm² per μm³ by 5 eV. The sphere's plasmon needs ε₁ near −3.5 and a small ε₂.", "The remaining notes are on the crystal's structure and ground state.", "DFT often gives a metal weak moments, outside its 4f shells, that the real one lacks, so this one's may not be real."]}, "run_times": {"this_property": ["Our DFT code, r²SCAN single point with independent-particle optics (6 atoms, 10×10×10 k-mesh, 52 empty bands, spin-polarised): 12 min on 4 vCPUs (AMD EPYC)."]}}